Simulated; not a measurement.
{"formula": "HfAu3", "space_group": "Pmmn", "property": "relaxed structure and ground state", "method": {"name": "r²SCANh", "program": "dft", "in_general": "The crystal is relaxed with density functional theory in a plane-wave PAW code, using r²SCANh, a hybrid of r²SCAN with a tenth of exact exchange, with spin. DFT starts from a learned potential's guess (PET-MAD or PET-OMat) where that lies near the starting structure, and from the starting structure too where the guess goes far. A few collinear magnetic orders are tried wherever a moment survives, and the relaxation keeps the starting symmetry unless such an order lowers it. All this is at 0 K, for perfectly ordered crystals, without zero-point energy, spin–orbit coupling, a Hubbard U or long-range dispersion forces. Here r²SCAN relaxes each crystal first and searches its magnetic orders. r²SCANh then relaxes it again on a coarser k-mesh, and its energy is corrected to the usual mesh by the change that r²SCAN shows between the two. That leaves an error of about 2 meV per atom in an insulator, and up to 20 in a metal. Where both functionals give a crystal no moments and a gap of over 0.15 eV, and r²SCAN shows that the coarser mesh displaces its structure, that is corrected in the same way."}, "notes": ["r²SCANh began from r²SCAN's result, and ran on a coarser k-mesh. Its energy is corrected to the usual mesh by the change that r²SCAN shows between the two, which in a metal leaves it uncertain by 5 to 20 meV per atom."], "values": {"volume_Å3_per_atom": 17.88, "density_g_per_cm3": 17.86, "formation_energy_eV_per_atom": -0.509, "band_gap_eV": 0.0, "magnetic_order": "none"}, "structure": {"origin_choice": 2, "cell": {"a": 4.837, "b": 6.033, "c": 4.902}, "sites": [["Hf", "2a", 0.25, 0.25, 0.159], ["Au", "2b", 0.25, 0.75, 0.1545], ["Au", "4e", 0.25, 0.5022, 0.6622]], "relaxed_in": "r²SCANh", "starting_structure": "a calculated one from the Materials Project", "before_relaxation": {"space_group": "Pmmn", "origin_choice": 2, "cell": {"a": 4.835, "b": 6.029, "c": 4.912}, "sites": [["Hf", "2a", 0.25, 0.25, 0.1597], ["Au", "2b", 0.25, 0.75, 0.1541], ["Au", "4e", 0.25, 0.5019, 0.6632]]}}, "notes_on_the_results": {"notes": ["Relaxed HfAu₃: space group Pmmn, 8 atoms in the primitive cell, 17.88 Å³ per atom, 17.86 g/cm³", "Neighbours: Hf has 12 Au at 2.87 to 3.02 Å [anticuboctahedron]. Au1 has 8 Au (2 at 2.84, 2 at 2.90 and 4 at 3.00 Å) and 4 Hf (2 at 2.87 and 2 at 3.02 Å) [anticuboctahedron]. Au2 has 8 Au at 2.84 to 3.04 Å and 4 Hf (1 at 2.87, 1 at 2.90 and 2 at 2.98 Å) [anticuboctahedron].", "Formation energy: −0.509 eV per atom, from hcp Hf (space group P6_3/mmc) and fcc Au (space group Fm-3m).", "Magnetism: no moments. No lower state with moments came from a search in r²SCAN.", "r²SCAN had relaxed the crystal to 17.96 Å³ per atom.", "Band gap (r²SCANh): none, so it is a metal."]}, "run_times": {"this_calculation": ["r²SCAN single point, 12 runs (8 atoms): from 6 s (100 k-points) to 23 s (200 k-points, spin-polarised, light settings) on 4 vCPUs (AMD EPYC), summing to 2.8 min.", "r²SCAN single point, 4 runs (16 atoms, spin-polarised, light settings): from 13 s (108 k-points) to 17 s (120 k-points) on 16 vCPUs (AMD EPYC), summing to 62 s.", "r²SCAN relaxation (8 atoms, 240 k-points, 5 steps): 11 s on 16 vCPUs (AMD EPYC).", "r²SCANh relaxation (8 atoms, 100 k-points, 4 steps): 4.3 min on 16 vCPUs (AMD EPYC).", "Together these used 99 vCPU-minutes."]}}